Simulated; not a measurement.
{"formula": "Sc6PdGa2", "space_group": "Immm", "property": "Bader charges", "method": {"name": "r²SCAN, with Bader's analysis of the density", "program": "our DFT code", "known_error": "In our tests on over 100 crystals, our DFT code's and VASP's mean charges of an element differed by 0.01 e in the median, and by about 0.3 e at most, in perchlorates, where our DFT code's match a calculation with all the electrons."}, "notes": ["Sites are numbered by element in the order of the structure's list, and are given only where an element's atoms differ by 0.05 e or more.", "A Bader charge is not an oxidation state: in a salt it's usually smaller, and in an alloy it also counts how the atoms share the space.", "Our own script averages the atoms' charges, and gives any maximum of the density on a bond between two like atoms of a non-metal or metalloid to those atoms.", "Electrons between the atoms, as in an electride, count as an atom's unless the density has a maximum there."], "caution": "The crystal's structure or ground state is in some doubt; see the notes after the results.", "structure": {"cell": {"a": 8.794, "b": 9.023, "c": 9.504}, "sites": [["Sc", "8l", 0, 0.2919, 0.3268], ["Sc", "8m", 0.1921, 0, 0.257], ["Sc", "8n", 0.1792, 0.2691, 0], ["Pd", "2a", 0, 0, 0], ["Pd", "2c", 0.5, 0.5, 0], ["Ga", "4e", 0.3443, 0, 0], ["Ga", "4j", 0.5, 0, 0.3728]], "relaxed_in": "r²SCAN", "starting_structure": "a calculated one from the Alexandria database"}, "values": {"mean_charges_e": {"Sc": 1.17, "Pd": -2.9, "Ga": -2.05}, "charges_of_unlike_sites_e": {"Sc1": 1.26, "Sc2": 0.92, "Sc3": 1.33, "Pd1": -2.55, "Pd2": -3.25, "Ga1": -1.97, "Ga2": -2.14}, "mean_basin_volumes_Å3": {"Sc": 15.5, "Pd": 38.8, "Ga": 28.5}}, "ground_state": {"method": "r²SCAN", "program": "our DFT code", "energy_above_hull_meV_per_atom": 54, "magnetic_order": "ferromagnetic"}, "notes_on_the_results": {"notes": ["The remaining notes are on the crystal's structure and ground state.", "DFT often gives a metal weak moments that the real one lacks, so this one's may not be real."]}, "run_times": {"this_property": ["Our DFT code, r²SCAN single point with Bader charges (18 atoms, 256 k-points, spin-polarised): 1.9 min on 16 vCPUs (Intel Xeon)."]}}